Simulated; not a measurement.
{"formula": "Fe4Rh", "space_group": "I4/mmm", "property": "electric field gradients and quadrupole couplings", "method": {"name": "r²SCAN", "program": "dft", "known_error": "In our tests on 74 crystals, none a known magnet or with a U, 83 quadrupole couplings lay typically 10% from the measured ones, but small ones can be far off, and in four salts with nearly degenerate d orbitals Fe's Mössbauer splittings were mostly 1.6 to 3 times too large."}, "notes": ["The gradients are for atoms at rest. Vzz is the tensor's principal value of largest size. A site's number counts its element's sites in the structure's order.", "The gradients are those of the magnetic state, whose order, uneven filling of the orbitals or slight distortion can give a site a gradient or an asymmetry that the structure's symmetry forbids. Where it makes a site's atoms differ, the largest is given.", "The remaining notes are on the crystal's structure and ground state.", "r²SCAN can give a metal moments that are too large, or that the real one lacks, and can choose the wrong order."], "caution": "Some of these results are doubtful; see the notes after them.", "values": {"sites": {"Fe1": {"Vzz_1e21_V_per_m2": 0.52, "asymmetry": 0.0, "Vzz_axis": "along c"}, "Fe2": {"Vzz_1e21_V_per_m2": -0.72, "asymmetry": 0.0, "Vzz_axis": "along c"}, "Rh": {"Vzz_1e21_V_per_m2": 0.99, "asymmetry": 0.0}}}, "structure": {"cell": {"a": 2.909, "c": 14.676}, "sites": [["Fe", "4e", 0, 0, 0.2022], ["Fe", "4e", 0, 0, 0.3953], ["Rh", "2a", 0, 0, 0]], "relaxed_in": "r²SCAN", "starting_structure": "a calculated one from the Alexandria database"}, "ground_state": {"method": "r²SCAN", "program": "dft", "energy_above_hull_meV_per_atom": 0, "magnetic_order": "ferromagnetic"}, "notes_on_the_results": {"notes": ["By Löwdin's projections, Fe1's d orbitals hold 6.78 electrons, and dxy + dx²−y² − (dxz + dyz)/2 − dz² is +0.01, with z along the axis of Vzz; Fe2's d orbitals hold 6.59 electrons, and dxy + dx²−y² − (dxz + dyz)/2 − dz² is −0.02, with z along the axis of Vzz. These counts move charge from anions to cations, so they compare only between sites with like neighbours, and to about 0.03 electron. A positive imbalance makes Vzz more positive, but uneven p orbitals, which aren't counted, often outweigh it.", "At Rh, a coarser mesh of k-points may change the gradient by up to a quarter, or by 0.04 × 10²¹ V/m² where it is small.", "The remaining notes are on the crystal's structure and ground state.", "The ground state leaves out spin–orbit coupling, which is strong on Rh, and can change or remove the moments, and with them the order and any gap."]}, "run_times": {"this_property": ["r²SCAN single point with electric field gradients (5 atoms, 6,400 k-points, spin-polarised): 38 s on 16 vCPUs (AMD EPYC).", "r²SCAN single point with electric field gradients (5 atoms, 3,125 k-points, spin-polarised): 83 s on 4 vCPUs (AMD EPYC).", "r²SCAN single point (5 atoms, 1,600 k-points, spin-polarised): 62 s on 4 vCPUs (AMD EPYC).", "Together these used 20 vCPU-minutes."]}}